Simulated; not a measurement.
{"formula": "V2Ni21B6", "space_group": "Fm-3m", "property": "electric field gradients and quadrupole couplings", "method": {"name": "r²SCAN", "program": "our DFT code", "known_error": "In our tests on 74 crystals, none a known magnet or with a U, 83 quadrupole couplings lay typically 10% from the measured ones, but small ones can be far off, and in four salts with nearly degenerate d orbitals Fe's Mössbauer splittings were mostly 1.6 to 3 times too large."}, "notes": ["The gradients are for atoms at rest. Vzz is the tensor's principal value of largest size. A coupling is the size of eQVzz/h, for the isotope's tabulated quadrupole moment Q (Stone, IAEA, INDC(NDS)-0833, 2021). A site's number counts its element's sites in the structure's order.", "The gradients are those of the magnetic state, whose order, uneven filling of the orbitals or slight distortion can give a site a gradient or an asymmetry that the structure's symmetry forbids. Where it makes a site's atoms differ, the largest is given. An NQR line leaves out the hyperfine field of that order, which would split it."], "caution": "Some of these results are doubtful; see the notes after them.", "structure": {"cell": {"a": 10.341}, "sites": [["V", "8c", 0.25, 0.25, 0.25], ["Ni", "4a", 0, 0, 0], ["Ni", "32f", 0.3813, 0.3813, 0.3813], ["Ni", "48h", 0, 0.1702, 0.1702], ["B", "24e", 0.2693, 0, 0]], "relaxed_in": "r²SCAN", "starting_structure": "a calculated one from the Materials Project"}, "values": {"sites": {"V": {"Vzz_1e21_V_per_m2": 0.0}, "Ni1": {"Vzz_1e21_V_per_m2": 0.0}, "Ni2": {"Vzz_1e21_V_per_m2": 6.74, "asymmetry": 0.0, "isotope": "61Ni", "quadrupole_coupling_size_MHz": 26.4, "highest_NQR_line_MHz": 13.2}, "Ni3": {"Vzz_1e21_V_per_m2": -1.16, "asymmetry": 0.67, "isotope": "61Ni", "quadrupole_coupling_size_MHz": 4.56, "highest_NQR_line_MHz": 2.45}, "B": {"Vzz_1e21_V_per_m2": 0.31, "asymmetry": 0.0, "Vzz_axis": "along ⟨100⟩", "isotope": "11B", "quadrupole_coupling_size_MHz": 0.302, "highest_NQR_line_MHz": 0.151}}}, "ground_state": {"method": "r²SCAN", "program": "our DFT code", "energy_above_hull_meV_per_atom": 6, "magnetic_order": "ferrimagnetic", "kind_of_order_is_decided_in_this_method": false}, "notes_on_the_results": {"notes": ["Among the atoms of B, Vzz lies along 3 different directions.", "By Löwdin's projections, B's p orbital along the axis of Vzz holds 0.96 electrons, and the two across it 0.99 each on average. These counts move charge from anions to cations, so they compare only between sites with like neighbours, and to about 0.03 electron. In our tests an imbalance of under 0.2 electron followed the gradient poorly.", "The gradient at Ni2 and Ni3 is less sure than the known error says. In our repeats of gradients over 0.3 × 10²¹ V/m² that passed our other checks, our DFT code's and VASP's sizes differed by over a quarter at 17 of 48 sites of Ni and 12 of 44 of Ir, against 4% of all others.", "At Ni2 and Ni3, a coarser mesh of k-points may change the gradient by up to a quarter, or by 0.04 × 10²¹ V/m² where it is small.", "The remaining notes are on the crystal's structure and ground state.", "DFT often gives a metal weak moments that the real one lacks, so this one's may not be real."]}, "run_times": {"this_property": ["Our DFT code, r²SCAN single point with electric field gradients, 2 runs (29 atoms, spin-polarised): 54 s (7×7×7 k-mesh) and 2.8 min (6×6×6 k-mesh) on 16 vCPUs.", "Our DFT code, r²SCAN single point (29 atoms, 8×8×8 k-mesh, spin-polarised): 3.0 min on 16 vCPUs (Intel Xeon).", "Together these used 1.8 vCPU-hours."]}}